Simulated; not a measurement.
{"formula": "CsC2O2", "space_group": "C2/m", "property": "spin–orbit splittings at the band edges", "method": {"name": "r²SCAN with spin–orbit coupling", "program": "dft", "known_error": "In our tests on 11 semiconductors with no atom heavier than tellurium, r²SCAN's split-off energies were typically 5% under the measured ones (in Carrier and Wei, arXiv:cond-mat/0403409), while its gaps are usually too narrow, and its spin splittings have had only one test against measurement (Sakano et al., arXiv:1205.3005)."}, "notes": ["The bands, and so the gap, were made self-consistent with spin–orbit coupling, with no atom moved.", "The crystal has an inversion, which with time reversal keeps every level twofold, so no band's spins are split.", "Coordinates of k are in the reciprocal axes of the conventional cell.", "The remaining notes are on the crystal's structure and ground state.", "The gap in r²SCAN is typically 20 to 30% too narrow, by our tests."], "structure": {"cell": {"a": 11.116, "b": 7.018, "c": 4.836, "beta": 92.25}, "sites": [["Cs", "4i", 0.154, 0, 0.2977], ["C", "8j", 0.0476, 0.3948, 0.8975], ["O", "8j", 0.1045, 0.2672, 0.7779]], "relaxed_in": "r²SCAN", "starting_structure": "a calculated one from the Materials Project"}, "values": {"r²SCAN_gap_without_the_coupling_eV": 3.06, "r²SCAN_gap_with_the_coupling_eV": 3.05, "valence_top_at": "near k = (0, 0.39, 0.5)", "conduction_bottom_at": "zone-boundary point k = (1, 0, 0)", "valence_spin_splitting_meV": 0, "valence_spin_splitting_coefficient_α_eV_Å": 0, "conduction_spin_splitting_meV": 0, "conduction_spin_splitting_coefficient_α_eV_Å": 0}, "ground_state": {"method": "r²SCAN", "program": "dft", "energy_above_hull_meV_per_atom": 239, "magnetic_order": "none"}, "notes_on_the_results": {"notes": ["Without the coupling, neither edge is a threefold level that lies clear of the other bands, so no split-off energy is given."]}, "run_times": {"this_property": ["r²SCAN+SOC single point with band energies (10 atoms, 48 k-points, with a search for the band edges over many further k-points): 7 s on 16 vCPUs (AMD EPYC)."]}}